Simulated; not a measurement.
{"formula": "AmSbO4", "space_group": "P2_1/c", "property": "orbital make-up of the electronic states", "method": {"name": "r²SCAN, with Löwdin's projections of the states", "program": "our DFT code", "known_error": "In our tests on 61 crystals, our DFT code and VASP agreed within 0.05 eV on a centre and 1 point on a share nine times in ten, but another choice of orbitals often changes a share by 10 to 60% of itself, and typically moves a centre by 0.1 eV, or by 0.3 for an early metal's d and 0.7 for a metal's p."}, "notes": ["Our DFT code projects the states on free atoms' orbitals, made orthogonal by Löwdin's method, and our own script averages over energy, so counts and shares are approximate.", "A shell's centre is the mean energy of the middle 80% of its filled states, over all its element's atoms, and its marks are the means around their 10% and 90% points. Its count includes its share of the bonds, so a formally empty shell has one too.", "What a shell has below the lowest energy that is counted, as in the 2s bands of N, O and F, is left out, so its count can be short.", "Energies are from the valence-band top, and states are counted down to −12 eV, or −17 for Sb 5s. A shell may have gaps between its marks, so its centre is a mean and needn't be a level. Weight in a distant band can pull a mark far out, and the centre too.", "In reality the 5f states of Am are much changed by spin–orbit coupling and by correlation, which are left out, so their figures are only a rough guide.", "The shares of the highest filled and the lowest empty state are means over any states that are degenerate with them. Those within 0.3 eV can differ, since a flatter band nearby can outweigh that state.", "The rest of the states lies in shells that aren't named, such as most elements' outer s, or in no orbital, as between the atoms. Most metals' empty p shells aren't projected on, so their neighbours' counts and shares take in part of that weight.", "The d shell of Am is wide enough to take in part of the neighbours' states, so its weight in the filled states can be too high.", "These states are calculated without spin–orbit coupling, which would split Sb 5p.", "The remaining notes are on the crystal's structure and ground state.", "Rough estimates, from structures that learned potentials relaxed, put some other structures of this formula higher, and DFT didn't calculate them.", "Nearly all the compounds of Am from which the hull is built are copies of like elements' compounds, so a missing competing phase is likelier than usual.", "A partly filled 5f shell has several states in r²SCAN, and a calculation can end in one that is up to 0.1 eV per atom above the lowest, with another gap and another ranking of the magnetic orders. In our tests against measurement, r²SCAN bound trivalent americium too weakly, by about 0.8 eV for each Am atom, and tetravalent by 0.4. So it can make americium divalent where it really isn't.", "The ground state's moments on americium are the spins alone, without the orbital moments that spin–orbit coupling brings. In trivalent americium, the usual kind, the orbital moment cancels the spin, so americium may really have no moment.", "r²SCAN puts the filled 5f levels of americium too high and the empty ones too low, so the real gap may be much wider than r²SCAN's, as it was by 1.5 to 2 eV in our tests of three dioxides.", "The ground state's two gaps alone don't show whether spin–orbit coupling has inverted the bands.", "With spin–orbit coupling a gap in r²SCAN is usually too narrow, unless the bands are inverted, so it needn't be nearer the real one than the gap without.", "r²SCAN can choose the wrong magnetic order, or give one to a crystal that really has none."], "caution": "The crystal's structure or ground state is in some doubt; see the notes after the results.", "values": {"filled_shells": {"Am 6d": {"electrons_per_atom": 1.1, "centre_eV": -4.69, "lower_mark_eV": -6.9, "upper_mark_eV": -3.1}, "Am 5f": {"electrons_per_atom": 6.2, "centre_eV": -0.62, "lower_mark_eV": -2.3, "upper_mark_eV": -0.1}, "Sb 5s": {"electrons_per_atom": 0.7, "centre_eV": -9.94, "lower_mark_eV": -11.4, "upper_mark_eV": -6.0}, "Sb 5p": {"electrons_per_atom": 1.1, "centre_eV": -6.66, "lower_mark_eV": -8.7, "upper_mark_eV": -4.8}, "O 2p": {"electrons_per_atom": 4.9, "centre_eV": -4.28, "lower_mark_eV": -7.4, "upper_mark_eV": -2.8}}, "shares_within_0.3_eV_of_the_valence_band_top_percent": {"Am 5f": 91, "O 2p": 6, "Am 6d": 1, "the rest": 1}, "shares_within_0.3_eV_of_the_conduction_band_bottom_percent": {"Am 5f": 84, "O 2p": 10, "Sb 5s": 1, "Am 6d": 1, "Sb 5p": 1, "the rest": 3}, "shares_of_the_highest_filled_state_percent": {"Am 5f": 87, "O 2p": 10, "the rest": 2}, "shares_of_the_lowest_empty_state_percent": {"Sb 5s": 27, "O 2p": 25, "Am 5f": 14, "Sb 5p": 2, "Am 6d": 1, "the rest": 31}}, "structure": {"cell": {"a": 7.697, "b": 5.462, "c": 7.656, "beta": 100.29}, "sites": [["Am", "4e", 0.1454, 0.2291, 0.3986], ["Sb", "4e", 0.3371, 0.7327, 0.1976], ["O", "4e", 0.1221, 0.5179, 0.1696], ["O", "4e", 0.1653, -0.003, 0.1322], ["O", "4e", 0.3302, 0.6408, 0.9437], ["O", "4e", 0.4424, 0.0844, 0.8007]], "relaxed_in": "r²SCAN", "starting_structure": "a guess, made by putting other elements into another crystal's structure, with its cell estimated from like compounds, by learned potentials and a fit to DFT's volumes"}, "ground_state": {"method": "r²SCAN", "program": "our DFT code", "energy_above_hull_meV_per_atom": 0, "magnetic_order": "antiferromagnetic", "kind_of_order_is_decided_in_this_method": false}, "notes_on_the_results": {"notes": ["The remaining notes are on the crystal's structure and ground state.", "The magnetic order is undecided, since the lowest states are too close to rank with confidence.", "The gap depends on the order: in r²SCAN and on the same k-points, another state, with a net moment of 3.0 μB per formula unit, has a gap that is 0.11 eV narrower."]}, "run_times": {"this_property": ["Our DFT code, r²SCAN single point with density of states (24 atoms, 96 k-points, 640-point k-mesh for the density of states, spin-polarised): 5.4 min on 16 vCPUs (Intel Xeon)."]}}